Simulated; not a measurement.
{"formula": "Sr2Pd3Ga9", "space_group": "C2/c", "property": "Bader charges", "method": {"name": "r²SCAN, with Bader's analysis of the density", "program": "our DFT code", "known_error": "In our tests on over 100 crystals, our DFT code's and VASP's mean charges of an element differed by 0.01 e in the median, and by about 0.3 e at most, in perchlorates, where our DFT code's match a calculation with all the electrons."}, "notes": ["Sites are numbered by element in the order of the structure's list, and are given only where an element's atoms differ by 0.05 e or more.", "A Bader charge is not an oxidation state: in a salt it's usually smaller, and in an alloy it also counts how the atoms share the space.", "Our own script averages the atoms' charges, and gives any maximum of the density on a bond between two like atoms of a non-metal or metalloid to those atoms.", "Electrons between the atoms, as in an electride, count as an atom's unless the density has a maximum there."], "values": {"mean_charges_e": {"Sr": 1.28, "Pd": -0.9, "Ga": 0.01}, "charges_of_unlike_sites_e": {"Ga1": -0.01, "Ga2": 0.01, "Ga3": -0.02, "Ga4": 0.1, "Ga5": -0.02}, "mean_basin_volumes_Å3": {"Sr": 17.4, "Pd": 20.6, "Ga": 17.4}}, "structure": {"cell": {"a": 13.419, "b": 7.713, "c": 10.751, "beta": 114.66}, "sites": [["Sr", "8f", 0.1674, 0.0834, 0.2504], ["Pd", "4c", 0.25, 0.25, 0], ["Pd", "8f", 0.0836, 0.2469, 0.5], ["Ga", "4e", 0, 0.3815, 0.25], ["Ga", "8f", 0.0589, 0.0894, 0.9253], ["Ga", "8f", 0.1005, 0.3183, 0.7486], ["Ga", "8f", 0.1022, 0.4179, 0.061], ["Ga", "8f", 0.2215, 0.42, 0.4249]], "relaxed_in": "r²SCAN", "starting_structure": "a calculated one from the Alexandria database"}, "ground_state": {"method": "r²SCAN", "program": "our DFT code", "energy_above_hull_meV_per_atom": 44, "magnetic_order": "none"}, "run_times": {"this_property": ["Our DFT code, r²SCAN single point with Bader charges (28 atoms, 200 k-points): 41 s on 16 vCPUs (AMD EPYC)."]}}